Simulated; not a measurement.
{"formula": "K2V3MoF12", "space_group": "R-3m", "property": "relaxed structure and formation energy", "method": {"name": "r²SCAN+U (U = 1 eV on V and 2.7 eV on Mo)", "program": "dft", "known_error": "On oxides and halides with a U in our tests, it missed measured formation enthalpies by 0.03 eV per atom and volumes by 1% on average. Its competing phases and elements may have used any of our builds. Put on one zero, their energies agreed within 0.13 meV per atom in nine of ten, but about one magnetic run in fifty ended in another state."}, "notes": ["A learned potential took the relaxation's first steps, and DFT finished it. No distortion of lower symmetry was looked for, except any that an order of spins or orbitals brings, so the crystal may be unstable against one.", "The hull is built from a list of measured and predicted phases of these elements, in the same method. Most of those were relaxed by a learned potential and then loosely by DFT, which in a few left the potential's cell as it was.", "The energies of the metals with a U, and of O₂, F₂ and Cl₂, each have a shift that is fitted to measured formation enthalpies.", "In our tests on fluorides of Cr and Co, the method favoured the metal's higher valence by about 0.2 eV per metal atom, which bears on the energy above the hull.", "A label such as F1 counts that element's sites, in the structure's order.", "The formation energy is relative to bcc K, V's fitted energy, Mo's fitted energy and F₂'s fitted energy.", "Our list of phases has no other structure of this formula, so none was compared.", "r²SCAN+U can choose the wrong magnetic order, or give one to a crystal that really has none."], "caution": "Some of these results are doubtful; see the notes after them.", "structure": {"cell": {"a": 7.525, "c": 18.587}, "sites": [["K", "6c", 0, 0, 0.3174], ["V", "9d", 0.5, 0, 0.5], ["Mo", "3a", 0, 0, 0], ["F", "18h", 0.1225, 0.8775, 0.1923], ["F", "18h", 0.1345, 0.8655, 0.9417]], "relaxed_in": "r²SCAN+U (U = 1 eV on V and 2.7 eV on Mo)", "before_relaxation": {"source": "a calculated one from the Alexandria database", "space_group": "R-3m", "cell": {"a": 7.657, "c": 18.875}, "sites": [["K", "6c", 0, 0, 0.3195], ["V", "9d", 0.5, 0, 0.5], ["Mo", "3a", 0, 0, 0], ["F", "18h", 0.1228, 0.8772, 0.1923], ["F", "18h", 0.1347, 0.8653, 0.942]]}}, "values": {"formation_energy_eV_per_atom": -3.034, "energy_above_hull_meV_per_atom": 30, "band_gap_eV": 0.0, "states_at_fermi_level_per_eV_per_atom": 0.08, "unenhanced_sommerfeld_coefficient_mJ_per_K2_per_mol_of_atoms": 0.19, "density_g_per_cm3": 3.03, "volume_Å3_per_atom": 16.88, "magnetic_order": "ferromagnetic", "kind_of_order_is_decided_in_this_method": false, "net_moment_μB_per_formula_unit": 11.0, "dimensions_of_bonding": 3, "is_polar": false, "nearest_neighbours_Å": {"V–F": 2.01, "Mo–F": 2.06, "K–F": 2.71}, "neighbours": {"K": "6 F (3 at 2.71 and 3 at 2.82 Å)", "V": "6 F (4 at 2.01 and 2 at 2.06 Å) [VF₆ octahedron, angles 85 to 95°]", "Mo": "6 F at 2.06 Å [MoF₆ octahedron, angles 85 to 95°]", "F1": "2 V at 2.01 Å (139° apart) and 1 K at 2.82 Å", "F2": "1 V at 2.06 Å, 1 Mo at 2.06 Å (V–F–Mo 133°) and 1 K at 2.71 Å"}, "shortest_distances_of_other_pairs_Å": {"K–V": 3.55, "V–V": 3.76, "V–Mo": 3.78}, "lowest_mixture_of_other_formulas": [{"formula": "KVF4", "space_group": "Pnma", "share_of_atoms": 0.667, "formation_energy_eV_per_atom": -3.221, "structure_is_from": "the Materials Project"}, {"formula": "VF3", "space_group": "R-3c", "share_of_atoms": 0.148, "formation_energy_eV_per_atom": -3.192}, {"formula": "VMoF6", "space_group": "R-3", "share_of_atoms": 0.148, "formation_energy_eV_per_atom": -2.998, "structure_is_by_analogy": true}, {"formula": "Mo", "share_of_atoms": 0.037}], "energy_above_that_mixture_meV_per_atom": 30}, "notes_on_the_results": {"notes": ["The states at the Fermi level are averaged over about 0.1 eV. Its bands overlap so little that this average may be what gives it most of them, so they and the Sommerfeld coefficient are only rough.", "Through its 6 F, V shares corners with 4 V (V–F–V 139°) and 2 Mo. Through its 6 F, Mo shares corners with 6 V. That count leaves out K.", "The lowest calculated mixture of competing phases rests on the fitted energy of Mo, with which that metal's compounds are usually off by 0.1 eV for each of its atoms, and seldom by over 0.3. Alloys and other metal-rich compounds of Mo are left out in r²SCAN+U, and one of them might lower the mixture.", "The magnetic order is undecided, since the lowest states are too close to rank with confidence.", "Occupations of the d shells' natural orbitals, out of 1 for each spin, with U = 2.7 eV on Mo and 1 eV on V: V, majority 0.99 × 2, 0.71, 0.15, 0.13 and minority 0.13, 0.11, 0.05, 0.04 × 2; Mo, majority 0.98 × 3, 0.23 × 2 and minority 0.20 × 2, 0.09 × 2, 0.08.", "The electrons with a U may settle in several states, and this is the lowest that a search found in this cell.", "Any gap is under 0.05 eV, as the valence and conduction bands touch or nearly do. They are at most 0.02 eV apart.", "The crystal comes out as a metal with its U, which suits insulators: a U favours moments, and an order of charges or orbitals that would open a gap can be missed."]}, "run_times": {"relaxation_and_ground_state": ["The learned potential PET-OMat, first guess at the structure, which DFT may not use (18 atoms): 7 s on 4 vCPUs (AMD EPYC).", "r²SCAN+U single point, 6 runs (18 atoms, spin-polarised): from 10 s (16 k-points, light settings) to 26 s (3×3×3 k-mesh) on 4 vCPUs (Intel Xeon), summing to 1.7 min.", "r²SCAN+U single point, 10 runs (spin-polarised): from 11 s (18 atoms, 4×4×4 k-mesh, light settings) to 36 s (36 atoms, 32 k-points, light settings) on 16 vCPUs (Intel Xeon), summing to 3.6 min.", "r²SCAN+U search for the lowest filling of the orbitals, 2 runs (18 atoms, 2×2×2 k-mesh, spin-polarised, light settings): 15 to 60 s each on 4 vCPUs (Intel Xeon).", "r²SCAN+U relaxation (18 atoms, 5×5×5 k-mesh, spin-polarised, 6 steps): 36 s on 16 vCPUs (Intel Xeon).", "r²SCAN+U single point (18 atoms, 4×4×4 k-mesh, light settings): 27 s on 4 vCPUs (Intel Xeon).", "r²SCAN+U single point with band energies, 4 runs (18 atoms, 128 k-points, spin-polarised): from 12 s (bands at 7 k-points) to 26 s (bands at 62 k-points) on 16 vCPUs (Intel Xeon), summing to 78 s.", "Together these used 1.7 vCPU-hours."]}}